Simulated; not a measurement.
{"material": "amorphous SiO₂/largely crystalline HfO₂ with an oxide layer of V", "family": "dipole layers between amorphous silica and largely crystalline hafnia", "design": {"dopant": "V", "codopant": null, "share": 50}, "added_cations_1e14_per_cm2": {"V": 7.26}, "method": "Learned potentials made this structure. NEP89 quenched the two films, and PET-MAD relaxed them, and then, with every mass set to 25 u, melted the middle of the stack at 5000 K, held it at 3200 K for 4.5 ps, cooled it to 1400 K in 9 ps and then to 100 K, and relaxed it. r²SCAN at 500 eV (PAW, Γ point, dipole correction) then relaxed it for up to 12 steps, towards 0.12 eV/Å. Atoms tagged 0 stayed where the potentials put them, and those tagged 2 moved as one body. The undoped stacks' and crystalline oxides' values were calculated beforehand in the DFT code, with the same PAW files. A threshold shift is the vacuum step of a blank, which is the same stack with a layer of HfO₂, less this stack's.", "check_against_measurements": "This method missed its check: for six elements, differences between mean shifts were 0.32 V off, where 0.25 was allowed and predicting no change gives 0.44. That supports a large change's direction, and not its size. The other quantities are unchecked. No measured shift was compared for V.", "limits": "There is no silicon channel, gate metal or fixed charge, and the layer was put at the interface by hand. The potentials have no explicit long-range electrostatics. PET-MAD's energies favour large dipoles more than r²SCAN's do, so it probably exaggerates differences between layers. The slab's free faces can set its gap. The melt's height is fixed by an assumed volume for each oxide, which the added thickness mostly repeats.", "note": "This is one small glass. Its step scatters from glass to glass by 0.6 to 1.2 V, depending on the layer, so only the mean of many is a prediction. A state's shares are as the DFT code divides it among the atoms, and another division would give other shares.", "zero_of_the_shifts": "The blank only adds HfO₂ to HfO₂, which should shift nothing, yet its vacuum step lies 0.26 ± 0.05 V from that of the stack with no layer, for an unknown cause. So the zero of these shifts is unsure by about that much, and those from the blank were mostly more negative than the measured ones.", "threshold_shift_of_all_cells_V": {"mean": -0.254, "standard_error": 0.067, "cells": 125, "mean_from_the_stack_with_no_layer": 0.003}, "r2SCAN": {"vacuum_step_hafnia_less_silica_eV": -0.155, "slab_gap_eV": 1.328, "highest_filled_state_shares": {"O": 0.95, "Si": 0.0, "Hf": 0.05, "V": 0.0}, "lowest_empty_state_shares": {"O": 0.26, "Si": 0.01, "Hf": 0.0, "V": 0.72}, "threshold_shift_V": -1.525, "largest_force_left_eV_per_angstrom": 0.081, "dopants": {"V": {"effective_coordination_number": 3.77, "oxygen_bond_angstrom": 1.713, "share_of_its_oxygens_on_Si": 0.08, "share_of_its_oxygens_on_Hf": 0.58}}, "Si_O_Si_bridges": 47, "oxygens_on_one_Si": 2, "O_O_bonds": 0}, "structure_from_the_learned_potentials": {"cell_angstrom": [10.5, 10.5, 30.0], "elements": "O O Si O O Si O Si Si O O O Si O O O O O O O O O O Si O O O O O Si Si O Si Si O O O O Si O O O O Si Si O Si Si Si O O Si Si O Si O O O Si O O O Si O Si O O Si O O O Si O O Hf O O O Hf O Hf O O O O O O Hf O O Hf O O O O O Hf O Hf O Hf O Hf O Hf Hf O Hf Hf Hf O Hf O O Hf O O Hf O Hf O Hf O O O O O O O O Hf Hf O Hf O O O O Hf O Hf O O O O O O O V O O O O V V O O O O O O O V O O O V O O V V V", "tags": "1011100100000111101111000110011001011110001000101000001011010010000110101212212112111221121111211222112222122221212121221122122111121112222112121111111111111111111111111111", "positions_angstrom": [[6.805, 7.877, 11.435], [4.267, 9.809, 8.726], [1.98, 1.192, 11.635], [0.125, 3.115, 13.461], [0.404, 1.512, 11.382], [1.011, 0.326, 6.678], [6.202, 9.382, 6.805], [7.804, 0.36, 11.869], [4.406, 6.244, 7.147], [1.91, 1.123, 5.577], [3.037, 5.492, 7.538], [6.726, 3.792, 5.118], [10.164, 8.204, 6.566], [1.158, 6.48, 9.829], [8.858, 1.098, 12.861], [2.219, 10.287, 12.471], [8.825, 3.281, 11.431], [7.624, 4.59, 7.536], [2.326, 8.936, 10.27], [6.698, 10.158, 12.788], [2.5, 2.511, 12.465], [2.71, 0.989, 10.192], [8.337, 10.475, 7.796], [10.288, 6.881, 9.107], [7.386, 8.302, 8.844], [1.919, 3.959, 9.269], [8.486, 9.744, 10.887], [5.408, 3.419, 7.399], [9.9, 5.67, 8.101], [2.878, 8.942, 11.806], [5.886, 8.843, 12.379], [10.489, 1.35, 7.384], [3.357, 1.663, 6.104], [1.794, 5.114, 10.364], [8.288, 2.269, 6.464], [0.876, 4.474, 11.518], [3.208, 5.494, 11.072], [2.333, 4.974, 13.547], [7.979, 8.276, 10.354], [9.252, 4.658, 5.614], [2.946, 2.609, 7.385], [0.332, 9.541, 5.953], [4.484, 9.148, 11.684], [2.288, 4.052, 7.713], [7.985, 3.82, 6.145], [8.599, 2.178, 9.1], [7.75, 2.75, 10.331], [4.647, 9.438, 7.185], [2.772, 10.148, 9.258], [0.233, 6.815, 5.931], [1.908, 10.267, 7.903], [6.268, 4.406, 8.389], [8.918, 1.454, 7.702], [4.84, 5.424, 5.781], [1.499, 3.759, 12.843], [10.433, 8.205, 8.18], [2.657, 7.544, 12.63], [6.637, 3.836, 9.855], [7.622, 9.087, 7.459], [9.191, 7.199, 10.281], [4.16, 0.255, 6.331], [5.475, 5.844, 8.356], [9.805, 2.3, 12.3], [4.175, 7.852, 6.937], [10.364, 5.351, 6.569], [8.543, 8.26, 6.406], [1.026, 4.237, 6.712], [3.212, 6.001, 12.612], [2.789, 1.412, 16.713], [4.233, 2.712, 5.187], [7.008, 1.476, 10.999], [5.255, 3.833, 5.803], [3.234, 8.807, 15.801], [6.715, 0.718, 24.822], [7.557, 2.64, 20.831], [6.718, 4.217, 24.832], [1.464, 0.715, 24.823], [5.328, 0.17, 16.674], [2.76, 9.458, 24.454], [0.698, 8.942, 16.551], [7.065, 5.867, 20.821], [9.485, 2.465, 23.063], [5.51, 0.845, 21.248], [4.647, 2.138, 18.842], [3.427, 6.215, 20.349], [9.157, 7.717, 24.875], [6.763, 5.964, 22.87], [4.217, 2.498, 20.683], [9.416, 2.505, 19.952], [6.76, 9.467, 22.865], [1.484, 5.62, 20.608], [2.643, 1.058, 20.235], [3.366, 8.732, 20.573], [5.574, 3.982, 21.198], [6.764, 2.474, 22.868], [8.078, 9.162, 19.167], [4.019, 0.456, 18.092], [1.512, 5.961, 22.87], [2.762, 2.461, 24.456], [6.716, 7.718, 24.824], [9.288, 0.604, 19.263], [0.074, 9.452, 19.322], [8.012, 9.464, 24.449], [4.232, 9.46, 23.063], [0.098, 0.715, 23.349], [8.012, 2.463, 24.453], [9.231, 8.743, 14.694], [8.012, 5.964, 24.456], [2.761, 5.959, 24.458], [0.097, 7.714, 23.35], [3.905, 7.711, 24.881], [0.615, 5.192, 17.377], [3.91, 4.21, 24.882], [0.308, 0.733, 21.166], [5.346, 7.712, 23.353], [0.532, 7.666, 21.191], [4.234, 5.962, 23.07], [6.908, 10.01, 17.571], [1.464, 7.711, 24.826], [0.101, 4.215, 23.353], [8.384, 6.082, 19.07], [1.605, 9.774, 20.58], [9.157, 0.712, 24.874], [9.484, 9.465, 23.057], [4.835, 6.465, 15.712], [3.905, 0.706, 24.876], [1.514, 2.471, 22.869], [5.608, 7.709, 21.184], [0.238, 4.276, 21.31], [1.261, 4.166, 18.939], [6.772, 9.601, 20.762], [5.351, 4.214, 23.357], [7.342, 8.144, 16.53], [0.996, 2.615, 20.371], [8.131, 7.603, 21.155], [4.237, 2.464, 23.069], [1.51, 9.462, 22.867], [9.16, 4.212, 24.876], [5.346, 0.712, 23.35], [8.139, 0.558, 21.009], [9.547, 7.74, 19.751], [1.468, 4.214, 24.831], [8.178, 4.378, 21.395], [9.485, 5.964, 23.066], [9.008, 10.35, 16.958], [9.283, 4.116, 17.318], [9.546, 6.541, 16.338], [7.494, 1.128, 18.519], [2.485, 8.21, 17.052], [7.112, 3.735, 19.068], [5.555, 8.241, 13.864], [0.417, 0.897, 15.386], [0.503, 6.507, 18.98], [4.311, 7.535, 19.9], [10.12, 9.892, 15.785], [5.788, 6.264, 19.17], [5.505, 9.608, 19.074], [1.895, 6.586, 16.662], [6.705, 5.289, 16.882], [7.421, 6.337, 14.4], [1.204, 3.528, 16.24], [2.7, 3.762, 20.862], [8.412, 7.391, 15.5], [4.021, 7.456, 18.024], [4.129, 4.694, 17.733], [4.774, 5.827, 13.07], [1.209, 1.902, 16.685], [2.508, 9.513, 18.345], [0.56, 1.561, 18.253], [5.091, 5.92, 17.583], [7.902, 4.751, 18.021], [5.69, 6.602, 14.328]]}, "structure_after_r2SCAN": {"cell_angstrom": [10.5, 10.5, 30.0], "elements": "O O Si O O Si O Si Si O O O Si O O O O O O O O O O Si O O O O O Si Si O Si Si O O O O Si O O O O Si Si O Si Si Si O O Si Si O Si O O O Si O O O Si O Si O O Si O O O Si O O Hf O O O Hf O Hf O O O O O O Hf O O Hf O O O O O Hf O Hf O Hf O Hf O Hf Hf O Hf Hf Hf O Hf O O Hf O O Hf O Hf O Hf O O O O O O O O Hf Hf O Hf O O O O Hf O Hf O O O O O O O V O O O O V V O O O O O O O V O O O V O O V V V", "tags": "1011100100000111101111000110011001011110001000101000001011010010000110101212212112111221121111211222112222122221212121221122122111121112222112121111111111111111111111111111", "positions_angstrom": [[6.803, 7.767, 11.44], [4.267, 9.809, 8.726], [1.906, 1.078, 11.671], [0.04, 3.006, 13.486], [0.319, 1.368, 11.444], [1.011, 0.326, 6.678], [6.202, 9.382, 6.805], [7.687, 0.293, 11.875], [4.406, 6.244, 7.147], [1.91, 1.123, 5.577], [3.037, 5.492, 7.538], [6.726, 3.792, 5.118], [10.164, 8.204, 6.566], [1.129, 6.431, 9.858], [8.726, 1.019, 12.887], [2.185, 10.167, 12.47], [8.768, 3.188, 11.462], [7.624, 4.59, 7.536], [2.373, 8.853, 10.26], [6.58, 10.06, 12.764], [2.411, 2.403, 12.491], [2.638, 0.92, 10.219], [8.337, 10.475, 7.796], [10.288, 6.881, 9.107], [7.386, 8.302, 8.844], [1.902, 3.938, 9.259], [8.419, 9.698, 10.906], [5.408, 3.419, 7.399], [9.9, 5.67, 8.101], [2.833, 8.804, 11.836], [5.892, 8.642, 12.482], [10.489, 1.35, 7.384], [3.357, 1.663, 6.104], [1.738, 5.048, 10.396], [8.288, 2.269, 6.464], [0.808, 4.359, 11.514], [3.139, 5.392, 11.137], [2.209, 4.864, 13.587], [7.948, 8.232, 10.366], [9.252, 4.658, 5.614], [2.946, 2.609, 7.385], [0.332, 9.541, 5.953], [4.446, 8.871, 11.846], [2.288, 4.052, 7.713], [7.985, 3.82, 6.145], [8.599, 2.178, 9.1], [7.712, 2.694, 10.333], [4.647, 9.438, 7.185], [2.762, 10.101, 9.271], [0.233, 6.815, 5.931], [1.908, 10.267, 7.903], [6.268, 4.406, 8.389], [8.918, 1.454, 7.702], [4.84, 5.424, 5.781], [1.406, 3.651, 12.859], [10.433, 8.205, 8.18], [2.491, 7.422, 12.646], [6.628, 3.809, 9.844], [7.622, 9.087, 7.459], [9.183, 7.183, 10.269], [4.16, 0.255, 6.331], [5.475, 5.844, 8.356], [9.715, 2.183, 12.341], [4.175, 7.852, 6.937], [10.364, 5.351, 6.569], [8.543, 8.26, 6.406], [1.026, 4.237, 6.712], [3.102, 5.901, 12.682], [2.847, 0.731, 16.988], [4.233, 2.712, 5.187], [6.943, 1.413, 10.958], [5.255, 3.833, 5.803], [3.203, 8.058, 15.93], [6.76, -0.021, 25.054], [7.634, 1.943, 21.096], [6.764, 3.479, 25.064], [1.509, -0.023, 25.055], [5.331, -0.604, 16.914], [2.805, 8.72, 24.686], [0.706, 8.149, 16.792], [7.057, 5.125, 21.036], [9.53, 1.727, 23.295], [5.53, 0.091, 21.485], [4.742, 1.42, 19.095], [3.411, 5.551, 20.503], [9.202, 6.979, 25.107], [6.808, 5.226, 23.103], [4.262, 1.766, 20.924], [9.466, 1.76, 20.162], [6.805, 8.729, 23.097], [1.508, 4.873, 20.834], [2.677, 0.332, 20.419], [3.428, 8.064, 20.776], [5.631, 3.255, 21.43], [6.81, 1.735, 23.101], [8.109, 8.434, 19.353], [4.068, -0.256, 18.358], [1.557, 5.223, 23.103], [2.807, 1.723, 24.689], [6.761, 6.98, 25.056], [9.311, -0.114, 19.403], [0.1, 8.726, 19.547], [8.057, 8.726, 24.681], [4.277, 8.722, 23.295], [0.143, -0.023, 23.581], [8.058, 1.725, 24.685], [9.338, 8.009, 14.794], [8.057, 5.226, 24.688], [2.806, 5.221, 24.69], [0.142, 6.976, 23.582], [3.95, 6.973, 25.113], [0.668, 4.428, 17.61], [3.955, 3.471, 25.115], [0.364, -0.003, 21.417], [5.391, 6.973, 23.585], [0.578, 6.948, 21.404], [4.28, 5.223, 23.302], [6.941, 9.23, 17.747], [1.509, 6.973, 25.058], [0.146, 3.476, 23.585], [8.354, 5.38, 19.278], [1.613, 9.028, 20.834], [9.202, -0.027, 25.106], [9.529, 8.727, 23.29], [5.017, 6.047, 15.855], [3.95, -0.032, 25.108], [1.56, 1.733, 23.102], [5.617, 6.945, 21.387], [0.279, 3.525, 21.539], [1.325, 3.403, 19.152], [6.824, 8.854, 20.99], [5.396, 3.475, 23.589], [7.454, 7.407, 16.64], [1.044, 1.872, 20.62], [8.133, 6.894, 21.364], [4.282, 1.726, 23.302], [1.556, 8.724, 23.099], [9.205, 3.474, 25.109], [5.391, -0.027, 23.583], [8.15, -0.161, 21.153], [9.566, 7.017, 19.979], [1.513, 3.476, 25.063], [8.236, 3.69, 21.614], [9.53, 5.226, 23.299], [9.031, 9.553, 17.052], [9.311, 3.433, 17.595], [9.592, 5.733, 16.362], [7.588, 0.393, 18.544], [2.52, 7.491, 17.238], [7.142, 3.013, 19.316], [5.791, 7.988, 13.977], [0.515, 0.123, 15.555], [0.453, 5.716, 19.22], [4.335, 6.852, 20.082], [10.199, 9.116, 15.949], [5.772, 5.48, 19.355], [5.561, 8.888, 19.31], [1.95, 5.846, 16.945], [6.744, 4.591, 17.051], [7.379, 5.757, 14.409], [1.202, 2.789, 16.421], [2.748, 3.041, 21.092], [8.491, 6.654, 15.569], [4.104, 6.79, 18.197], [4.139, 4.054, 17.731], [4.651, 5.742, 13.163], [1.255, 1.155, 16.855], [2.544, 8.778, 18.518], [0.544, 0.807, 18.383], [5.145, 5.254, 17.725], [7.897, 4.039, 18.242], [5.726, 6.306, 14.417]]}, "run_times": ["melt and quench of 2 cells with the learned potential PET-MAD, 64 runs (172 atoms): 2,081 to 5,936 s each on 4 vCPUs (AMD EPYC, Intel Xeon).", "r²SCAN relaxation, 128 runs (172 atoms): 104 to 733 s each on 16 vCPUs (AMD EPYC, Intel Xeon).", "HSE06 single point, 4 runs (172 atoms): 557 to 805 s each on 16 vCPUs (AMD EPYC)."]}